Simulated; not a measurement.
{"formula": "BiIn2TeO8", "space_group": "Cmmm", "property": "electric field gradients and quadrupole couplings", "method": {"name": "r²SCAN", "program": "dft", "known_error": "In our tests on 74 crystals, 83 quadrupole couplings of various elements lay typically 10% from the measured ones, and within 25% four times in five, though small ones can be far off."}, "notes": ["The gradients are for atoms at rest. Vzz is the tensor's principal value of largest size. A coupling is the size of eQVzz/h, for the isotope's tabulated quadrupole moment Q (Stone, IAEA, INDC(NDS)-0833, 2021, and for Bi arXiv:2503.19488). A site's number counts its element's sites in the structure's order. The gradients are calculated with harder PAW data than usual, which can change the gradients at elements other than Bi by about a tenth.", "Spin–orbit coupling is left out, which can move the gradients at and beside Bi, In and Te. In our tests it moved some heavy elements' by next to nothing, and Bi's in Bi₂Se₃ by over half.", "The remaining notes are on the crystal's structure and ground state.", "By the formula's charges, its Bi or Te has a partly filled s shell, so in the real crystal those ions may split into two valences and open a gap. In our tests BaBiO₃, SrBiO₃ and BiO₂ were metals with one Bi site, but had gaps in lower forms with two."], "caution": "Some of these results are doubtful; see the notes after them.", "values": {"sites": {"Bi": {"Vzz_1e21_V_per_m2": -43.5, "asymmetry": 0.84, "Vzz_axis": "along a (towards a neighbouring O)", "isotope": "209Bi", "quadrupole_coupling_size_MHz": 444, "highest_NQR_line_MHz": 69.5}, "In": {"Vzz_1e21_V_per_m2": -6.56, "asymmetry": 0.19, "isotope": "115In", "quadrupole_coupling_size_MHz": 122, "highest_NQR_line_MHz": 20.3}, "Te": {"Vzz_1e21_V_per_m2": 3.01, "asymmetry": 0.04}, "O1": {"Vzz_1e21_V_per_m2": 10.4, "asymmetry": 0.92, "isotope": "17O", "quadrupole_coupling_size_MHz": 6.44, "highest_NQR_line_MHz": 1.73}, "O2": {"Vzz_1e21_V_per_m2": 12.7, "asymmetry": 0.81, "isotope": "17O", "quadrupole_coupling_size_MHz": 7.84, "highest_NQR_line_MHz": 2.14}, "O3": {"Vzz_1e21_V_per_m2": 11.8, "asymmetry": 0.95, "isotope": "17O", "quadrupole_coupling_size_MHz": 7.28, "highest_NQR_line_MHz": 1.94}}}, "structure": {"cell": {"a": 6.752, "b": 6.946, "c": 6.703}, "sites": [["Bi", "2a", 0, 0, 0], ["In", "4l", 0, 0.5, 0.2591], ["Te", "2d", 0, 0, 0.5], ["O", "4g", 0.315, 0, 0], ["O", "4h", 0.2867, 0, 0.5], ["O", "8n", 0, 0.1863, 0.2836]], "relaxed_in": "r²SCAN", "starting_structure": "a calculated one from the Alexandria database"}, "ground_state": {"method": "r²SCAN", "program": "dft", "energy_above_hull_meV_per_atom": 73, "magnetic_order": "none"}, "notes_on_the_results": {"notes": ["By Löwdin's projections, Bi's p orbital along the axis of Vzz holds 0.54 electrons, and the two across it 0.51 each on average. These counts move charge from anions to cations, so they compare only between sites with like neighbours, and to about 0.03 electron. In our tests an imbalance of under 0.2 electron followed the gradient poorly.", "At In, Te, O1, O2 and O3, a coarser mesh of k-points may change the gradient by up to a quarter, or by 0.04 × 10²¹ V/m² where it is small.", "Where the asymmetry is near 1, Vzz's sign and axis say little.", "The remaining notes are on the crystal's structure and ground state.", "The ground state's Fermi level lies about 0.8 eV below a gap of about 1.2 eV, with 1 hole between them for every 12 atoms."]}, "run_times": {"this_property": ["r²SCAN single point with electric field gradients (12 atoms, 1,176 k-points, 800 eV cutoff): 24 s on 16 vCPUs (AMD EPYC).", "r²SCAN single point with electric field gradients (12 atoms, 576 k-points, 800 eV cutoff): 81 s on 4 vCPUs (AMD EPYC).", "r²SCAN single point (12 atoms, 576 k-points): 40 s on 4 vCPUs (AMD EPYC).", "Together these used 14 vCPU-minutes."]}}